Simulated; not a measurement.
{"formula": "Fe5Pt", "space_group": "Cmmm", "property": "relaxed structure and formation energy", "method": {"name": "r²SCAN", "program": "dft", "known_error": "On magnetic metals in our tests, it missed measured formation enthalpies by 0.08 eV per atom and volumes by 2% on average. Its competing phases and elements may have used one too. Put on one zero, their energies agreed within 0.13 meV per atom in nine of ten, but about one magnetic run in fifty ended in another state."}, "notes": ["A learned potential took the relaxation's first steps, and DFT finished it. No distortion of lower symmetry was looked for, except any that an order of spins or orbitals brings, so the crystal may be unstable against one.", "The values with spin–orbit coupling rest on a further run, with no atom moved and the spins started along c. All the others leave it out.", "The hull is built from a list of measured and predicted phases of these elements, in the same method. Most of those were relaxed by a learned potential and then loosely by DFT, which in a few left the potential's cell as it was.", "In our tests the cohesive energies of 22 transition metals missed by 0.4 eV per atom on average, and a compound carries its elements' errors in proportion.", "The states at the Fermi level are averaged over about 0.1 eV.", "A label such as Fe1 counts that element's sites, in the structure's order.", "The formation energy is relative to ferromagnetic bcc Fe and fcc Pt.", "Our list of phases has no other structure of this formula, so none was compared.", "r²SCAN puts the magnetic metals Cr, Fe and Co too low in energy beside many of their compounds, so one that has been made can seem unstable, most of all where that element is among its competing phases. In our tests, the formation energies of CoSb, Co₂P, Zr₂Co, HfCo₂, FeGe, FeSi and Cr₃Si lay about 0.1 to 0.2 eV per atom above measured ones, but those of Pt's alloys with Cr or Fe (CrPt₃, FePt, FePt₃ and Fe₃Pt) lay about as far below.", "r²SCAN can give a metal moments that are too large, or that the real one lacks, and can choose the wrong order."], "values": {"formation_energy_eV_per_atom": -0.16, "energy_above_hull_meV_per_atom": 0, "cohesive_energy_eV_per_atom": 4.99, "band_gap_eV": 0.0, "states_at_fermi_level_per_eV_per_atom": 0.38, "unenhanced_sommerfeld_coefficient_mJ_per_K2_per_mol_of_atoms": 0.89, "density_g_per_cm3": 10.47, "volume_Å3_per_atom": 12.54, "magnetic_order": "ferromagnetic", "kind_of_order_is_decided_in_this_method": true, "net_moment_μB_per_formula_unit": 14.63, "formation_energy_with_spin_orbit_eV_per_atom": -0.16, "band_gap_with_spin_orbit_eV": 0.0, "states_at_fermi_level_with_spin_orbit_per_eV_per_atom": 0.38, "dimensions_of_bonding": 3, "is_polar": false, "nearest_neighbours_Å": {"Fe–Fe": 2.48, "Fe–Pt": 2.55}, "neighbours": {"Fe1": "10 Fe (4 at 2.55, 4 at 2.56 and 2 at 2.91 Å) and 4 Pt at 2.91 Å", "Fe2": "11 Fe (6 at 2.48 to 2.56 and 5 at 2.91 Å) and 2 Pt at 2.56 Å", "Fe3": "10 Fe (6 at 2.49 to 2.55 and 4 at 2.91 Å) and 3 Pt (2 at 2.55 and 1 at 2.92 Å)", "Pt": "14 Fe (8 at 2.55 to 2.56 and 6 at 2.91 to 2.92 Å)"}, "lowest_mixture_of_other_formulas": [{"formula": "Fe8Pt", "space_group": "R-3", "share_of_atoms": 0.6, "formation_energy_eV_per_atom": -0.118, "structure_is_from": "our own calculations"}, {"formula": "Fe3Pt", "space_group": "Pm-3n", "share_of_atoms": 0.4, "formation_energy_eV_per_atom": -0.207, "structure_is_from": "Alexandria"}], "energy_above_that_mixture_meV_per_atom": -6}, "structure": {"cell": {"a": 4.123, "b": 8.865, "c": 4.116}, "sites": [["Fe", "2a", 0, 0, 0], ["Fe", "4i", 0, 0.3279, 0], ["Fe", "4j", 0, 0.17, 0.5], ["Pt", "2c", 0.5, 0, 0.5]], "relaxed_in": "r²SCAN", "before_relaxation": {"source": "a calculated one from the Alexandria database", "space_group": "Cmmm", "cell": {"a": 4.126, "b": 8.931, "c": 4.111}, "sites": [["Fe", "2a", 0, 0, 0], ["Fe", "4i", 0, 0.3268, 0], ["Fe", "4j", 0, 0.1714, 0.5], ["Pt", "2c", 0.5, 0, 0.5]]}}, "notes_on_the_results": {"notes": ["The Fe₃Pt in the mixture lies 52 meV per atom below a measured form, which is in space group Pm-3m (COD 1523353).", "The relaxed crystal is itself among the listed phases, one from Alexandria."]}, "run_times": {"relaxation_and_ground_state": ["The learned potential PET-OMat, first guess at the structure, which DFT may not use (6 atoms): 9 s on 4 vCPUs (AMD EPYC).", "r²SCAN single point, 18 runs: from 6 s (6 atoms, 128 k-points, spin-polarised) to 2.1 min (12 atoms, 560 k-points, spin-polarised) on 4 vCPUs, summing to 8.0 min.", "r²SCAN single point, 11 runs (12 atoms, spin-polarised, light settings): from 5 s (320 k-points) to 24 s (378 k-points) on 16 vCPUs, summing to 2.3 min.", "r²SCAN single point, 2 runs (12 atoms, 378 k-points, spin-polarised, light settings): 3 s each on one H100 GPU.", "r²SCAN relaxation, 4 runs (spin-polarised): from 20 s (6 atoms, 480 k-points, 4 steps) to 65 s (12 atoms, 280 k-points, 6 steps) on 4 vCPUs (Intel Xeon 6975P-C), summing to 2.3 min.", "r²SCAN relaxation (6 atoms, 1,152 k-points, spin-polarised, 5 steps): 23 s on 16 vCPUs (Intel Xeon).", "r²SCAN single point, 2 runs (6 atoms, 640 k-points, spin-polarised, light settings): 23 to 28 s each on 4 vCPUs (AMD EPYC).", "r²SCAN single point with band energies (6 atoms, 1,152 k-points, bands at 456 k-points, spin-polarised): 25 s on 16 vCPUs (Intel Xeon).", "r²SCAN single point with density of states (6 atoms, 256 k-points, 2,048-point k-mesh for the density of states, spin-polarised): 26 s on 4 vCPUs (AMD EPYC).", "r²SCAN+SOC single point with density of states (6 atoms, 256 k-points, 2,048-point k-mesh for the density of states): 3.0 min on 4 vCPUs (Intel Xeon 6975P-C).", "Together these used 1.8 vCPU-hours and 6 s of an H100."]}}